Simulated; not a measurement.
{"formula": "Si", "space_group": "Fd-3m", "property": "orbital make-up of the electronic states", "method": {"name": "r²SCAN, with Löwdin's projections of the states", "program": "our DFT code", "known_error": "In our tests on 61 crystals, our DFT code and VASP agreed within 0.05 eV on a centre and 1 point on a share nine times in ten, but another choice of orbitals often changes a share by 10 to 60% of itself, and typically moves a centre by 0.1 eV, or by 0.3 for an early metal's d and 0.7 for a metal's p."}, "notes": ["Our DFT code projects the states on free atoms' orbitals, made orthogonal by Löwdin's method, and our own script averages over energy, so counts and shares are approximate.", "A shell's centre is the mean energy of the middle 80% of its filled states, over all its element's atoms, and its marks are the means around their 10% and 90% points. Its count includes its share of the bonds, so a formally empty shell has one too.", "Energies are from the valence-band top, and states are counted down to −17 eV. A shell may have gaps between its marks, so its centre is a mean and needn't be a level. Weight in a distant band can pull a mark far out, and the centre too.", "The shares of the highest filled and the lowest empty state are means over any states that are degenerate with them. Those within 0.3 eV can differ, since a flatter band nearby can outweigh that state."], "caution": "Some of these results are doubtful; see the notes after them.", "values": {"filled_shells": {"Si 3p": {"electrons_per_atom": 2.8, "centre_eV": -3.65, "lower_mark_eV": -8.5, "upper_mark_eV": -1.3}}, "shares_within_0.3_eV_of_the_valence_band_top_percent": {"Si 3p": 96, "the rest": 4}, "shares_within_0.3_eV_of_the_conduction_band_bottom_percent": {"Si 3p": 55, "the rest": 45}, "shares_of_the_highest_filled_state_percent": {"Si 3p": 96, "the rest": 4}, "shares_of_the_lowest_empty_state_percent": {"Si 3p": 54, "the rest": 46}}, "structure": {"origin_choice": 2, "cell": {"a": 5.444}, "sites": [["Si", "8a", 0.125, 0.125, 0.125]], "relaxed_in": "r²SCAN", "starting_structure": "a measured one from the Crystallography Open Database"}, "ground_state": {"method": "r²SCAN", "program": "our DFT code", "energy_above_hull_meV_per_atom": 0, "magnetic_order": "none"}, "notes_on_the_results": {"notes": ["The rest of the states lies in shells that aren't named, such as most elements' outer s, or in no orbital, as between the atoms. At the conduction-band bottom it is so large that the named shells are a poor description.", "The remaining notes are on the crystal's structure and ground state.", "At its size, the gap in r²SCAN is typically 20 to 40% too narrow, by our tests, and can be under half the real one."]}, "run_times": {"this_property": ["Our DFT code, r²SCAN single point with density of states (2 atoms, 9×9×9 k-mesh, 18×18×18 k-mesh for the density of states): 2 s on 4 vCPUs (Intel Xeon)."]}}